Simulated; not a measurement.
{"series": "ZrBr3* → ZrBr2* + Br*, on the clean faces of conductors", "what_changes": "the face", "about": "These values are gathered from the members' own records, and the series may have further members that aren't given here. A pair of members is compared in the methods that have both. The methods disagree on it if two put it in opposite orders, each by more than any stated margin, and it's otherwise too close to tell if one is within that margin. Signs are counted likewise. A percentage is null where the mean size is within the margin. Agreement between methods doesn't show that they're right.", "quantities": [{"quantity": "the reaction's energy, in eV", "methods_and_checks": ["Plane-wave PAW DFT. rev-vdW-DF2 made the structures and vibrations, from starts that learned potentials proposed, and r²SCAN+rVV10, optB88-vdW and RPBE are single points on those structures. optB88-vdW is close kin to rev-vdW-DF2, so their agreement shows little, and RPBE has no dispersion, so it binds large fragments too weakly. A star marks what is adsorbed. Each fragment is alone in its cell on a clean face, where a film that grows is crowded and rough. Energies are electronic, with no zero-point energy unless they say so. Against 9 binding energies of H, O and small molecules on Ru, Rh and Ir, derived from measurements, the mean absolute error was 0.33 eV (29% of the mean size) in rev-vdW-DF2, 0.49 (43%) in r²SCAN+rVV10, 0.33 (29%) in optB88-vdW and 0.29 (25%) in RPBE. In rev-vdW-DF2, all of them were too strong. RPBE's error is mostly that of NH₃ and two alkanes, which it binds too weakly or not at all. In rev-vdW-DF2, 7 differences between them of over 0.2 eV (0.61 on average) were 25% off, and 100% had the right sign. So rev-vdW-DF2 missed our pass mark (0.2 eV and 25%, with differences under 50% off and 85% right in sign). Trends between faces are barely tested. No measured case had a halogen, a precursor or a large ligand, or was on Mo or a compound. In all 26 whole reactions that were checked against tabulated enthalpies (of metal halides, carbonyls and RuO₄), all four methods put the way from the gaseous precursor to the film too far uphill, by a mean 1.6 to 1.9 eV a molecule (47% to 57% of the mean size). Their spread doesn't show this error, and how it's shared among the steps is unknown."], "members": [{"member": "D0₂₃-ZrAl₃(110)", "rev-vdW-DF2": -0.26, "r²SCAN+rVV10": -0.3, "optB88-vdW": -0.25, "RPBE": -0.43}, {"member": "ZrSi₂(021)", "rev-vdW-DF2": -0.07, "r²SCAN+rVV10": -0.16, "optB88-vdW": -0.05, "RPBE": -0.26}], "agreement": {"margin": 0.05, "all methods but RPBE": {"on_each_member's_sign": {"agree": 1, "disagree": 0, "too_close_to_tell": 1}, "on_each_pair's_order": {"agree": 1, "disagree": 0}}, "all methods": {"on_each_member's_sign": {"agree": 1, "disagree": 0, "too_close_to_tell": 1}, "on_each_pair's_order": {"agree": 1, "disagree": 0}}, "r²SCAN+rVV10 against rev-vdW-DF2": {"on_each_member's_sign": {"agree": 2, "disagree": 0}, "on_each_pair's_order": {"agree": 1, "disagree": 0}, "mean_difference": -0.065, "mean_absolute_difference_as_percent_of_the_mean_size": 39.4, "mean_absolute_difference_in_changes_between_members_as_percent_of_their_mean_size": 26.3}, "optB88-vdW against rev-vdW-DF2": {"on_each_member's_sign": {"agree": 1, "disagree": 0, "too_close_to_tell": 1}, "on_each_pair's_order": {"agree": 1, "disagree": 0}, "mean_difference": 0.015, "mean_absolute_difference_as_percent_of_the_mean_size": 9.1, "mean_absolute_difference_in_changes_between_members_as_percent_of_their_mean_size": 5.3}, "RPBE against rev-vdW-DF2": {"on_each_member's_sign": {"agree": 2, "disagree": 0}, "on_each_pair's_order": {"agree": 1, "disagree": 0}, "mean_difference": -0.18, "mean_absolute_difference_as_percent_of_the_mean_size": 109.1, "mean_absolute_difference_in_changes_between_members_as_percent_of_their_mean_size": 10.5}}}, {"quantity": "the barrier, as the rise from the reactants to the highest of them, the top and the products, in eV", "methods_and_checks": ["Plane-wave PAW DFT. rev-vdW-DF2 made the structures and vibrations, from starts that learned potentials proposed, and r²SCAN+rVV10, optB88-vdW and RPBE are single points on those structures. optB88-vdW is close kin to rev-vdW-DF2, so their agreement shows little, and RPBE has no dispersion, so it binds large fragments too weakly. A star marks what is adsorbed. Each fragment is alone in its cell on a clean face, where a film that grows is crowded and rough. Energies are electronic, with no zero-point energy unless they say so. Against 15 barriers of small molecules on Ru, Rh, Ir and NiAl, derived from measurements (three are those of functionals that match molecular beams, one of them RPBE), the mean absolute error was 0.41 eV (46% of the mean size) in rev-vdW-DF2, 0.50 (55%) in r²SCAN+rVV10, 0.35 (39%) in optB88-vdW and 0.16 (18%) in RPBE. On average rev-vdW-DF2 put the 7 from the gas 0.56 eV (77%) too low, the 5 splittings on the surface 0.29 eV (31%) too low and the 3 recombinations 0.28 eV (22%) too high. In rev-vdW-DF2, 29 differences between them of over 0.2 eV (0.87 on average) were 58% off, and 86% had the right sign. So rev-vdW-DF2 missed our pass mark (0.2 eV and 25%, with differences under 50% off and 85% right in sign). RPBE met it. Trends between faces are barely tested. No measured case had a halogen, a precursor or a large ligand, or was on Mo or a silicide. In all 26 whole reactions that were checked against tabulated enthalpies (of metal halides, carbonyls and RuO₄), all four methods put the way from the gaseous precursor to the film too far uphill, by a mean 1.6 to 1.9 eV a molecule (47% to 57% of the mean size). Their spread doesn't show this error, and how it's shared among the steps is unknown."], "members": [{"member": "D0₂₃-ZrAl₃(110)", "rev-vdW-DF2": 0.27, "r²SCAN+rVV10": 0.29, "optB88-vdW": 0.27, "RPBE": 0.19}, {"member": "ZrSi₂(021)", "rev-vdW-DF2": 0.67, "r²SCAN+rVV10": 0.77, "optB88-vdW": 0.69, "RPBE": 0.67}], "agreement": {"margin": 0.05, "all methods but RPBE": {"on_each_member's_sign": {"agree": 2, "disagree": 0}, "on_each_pair's_order": {"agree": 1, "disagree": 0}}, "all methods": {"on_each_member's_sign": {"agree": 2, "disagree": 0}, "on_each_pair's_order": {"agree": 1, "disagree": 0}}, "r²SCAN+rVV10 against rev-vdW-DF2": {"on_each_member's_sign": {"agree": 2, "disagree": 0}, "on_each_pair's_order": {"agree": 1, "disagree": 0}, "mean_difference": 0.06, "mean_absolute_difference_as_percent_of_the_mean_size": 12.8, "mean_absolute_difference_in_changes_between_members_as_percent_of_their_mean_size": 20.0}, "optB88-vdW against rev-vdW-DF2": {"on_each_member's_sign": {"agree": 2, "disagree": 0}, "on_each_pair's_order": {"agree": 1, "disagree": 0}, "mean_difference": 0.01, "mean_absolute_difference_as_percent_of_the_mean_size": 2.1, "mean_absolute_difference_in_changes_between_members_as_percent_of_their_mean_size": 5.0}, "RPBE against rev-vdW-DF2": {"on_each_member's_sign": {"agree": 2, "disagree": 0}, "on_each_pair's_order": {"agree": 1, "disagree": 0}, "mean_difference": -0.04, "mean_absolute_difference_as_percent_of_the_mean_size": 8.5, "mean_absolute_difference_in_changes_between_members_as_percent_of_their_mean_size": 20.0}}}]}